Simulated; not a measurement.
{"material": "amorphous SiO₂/largely crystalline HfO₂ with an oxide layer of 75% Lu and 25% Ho", "family": "dipole layers between amorphous silica and largely crystalline hafnia", "design": {"dopant": "Ho", "codopant": "Lu", "share": 75}, "added_cations_1e14_per_cm2": {"Ho": 1.81, "Lu": 5.44}, "method": "Learned potentials made this structure. NEP89 quenched the two films, and PET-MAD relaxed them, and then, with every mass set to 25 u, melted the middle of the stack at 5000 K, held it at 3200 K for 4.5 ps, cooled it to 1400 K in 9 ps and then to 100 K, and relaxed it. r²SCAN in our DFT code at 500 eV (PAW, Γ point, dipole correction) then relaxed it for up to 12 steps, towards 0.12 eV/Å. Atoms tagged 0 stayed where the potentials put them, and those tagged 2 moved as one body. The undoped stacks' and crystalline oxides' values were calculated beforehand in our DFT code, with the same PAW files. A threshold shift is the vacuum step of a blank, which is the same stack with a layer of HfO₂, less this stack's. The learned potential is poor for open 4f shells, so it melted Y in place of Ho, and only the DFT relaxation tells the two apart. There Ho is trivalent, with its 4f electrons held in the core, so their levels are left out of the gap.", "check_against_measurements": "This method missed its check: for six elements, differences between mean shifts were 0.32 V off, where 0.25 was allowed and predicting no change gives 0.44. That supports a large change's direction, and not its size. The other quantities are unchecked. No measured shift was compared for Ho. No measured shift was compared for Lu.", "limits": "There is no silicon channel, gate metal or fixed charge, and the layer was put at the interface by hand. The potentials have no explicit long-range electrostatics. PET-MAD's energies favour large dipoles more than r²SCAN's do, so it probably exaggerates differences between layers. The slab's free faces can set its gap. The melt's height is fixed by an assumed volume for each oxide, which the added thickness mostly repeats.", "note": "This is one small glass. Its step scatters from glass to glass by 0.6 to 1.2 V, depending on the layer, so only the mean of many is a prediction. A state's shares are as our DFT code divides it among the atoms, and another division would give other shares.", "caution": "Some of these results are doubtful; see the notes after them.", "zero_of_the_shifts": "The blank only adds HfO₂ to HfO₂, which should shift nothing, yet its vacuum step lies 0.26 ± 0.05 V from that of the stack with no layer, for an unknown cause. So the zero of these shifts is unsure by about that much, and those from the blank were mostly more negative than the measured ones. This layer's mean shift is negative from the blank and positive from the stack with no layer, so the calculation doesn't show which way it moves a threshold.", "threshold_shift_of_all_cells_V": {"mean": -0.136, "standard_error": 0.077, "cells": 128, "mean_from_the_stack_with_no_layer": 0.129}, "r2SCAN": {"vacuum_step_hafnia_less_silica_eV": -1.516, "slab_gap_eV": 3.964, "highest_filled_state_shares": {"Si": 0.04, "O": 0.9, "Hf": 0.0, "Ho": 0.0, "Lu": 0.06}, "lowest_empty_state_shares": {"Si": 0.0, "O": 0.46, "Hf": 0.54, "Ho": 0.0, "Lu": 0.0}, "threshold_shift_V": -0.279, "largest_force_left_eV_per_angstrom": 0.116, "dopants": {"Ho": {"effective_coordination_number": 5.89, "oxygen_bond_angstrom": 2.255, "share_of_its_oxygens_on_Si": 0.25, "share_of_its_oxygens_on_Hf": 0.75}, "Lu": {"effective_coordination_number": 4.91, "oxygen_bond_angstrom": 2.196, "share_of_its_oxygens_on_Si": 0.54, "share_of_its_oxygens_on_Hf": 0.54}}, "Si_O_Si_bridges": 41, "oxygens_on_one_Si": 14, "O_O_bonds": 0}, "structure_from_the_learned_potentials": {"cell_angstrom": [10.5, 10.5, 29.0], "elements": "Si O O Si O O Si O O O O O O O O O O O Si Si O Si O O O O Si Si O O Si O O Si Si O Si O Si Si O O O O Si Si O O O O O O O Si Si O O O Si Si Si O O Si O O O Si O O O Si O O O O Hf O O O O Hf O O O O Hf O O O O O O Hf O Hf O O Hf O O O O Hf Hf Hf Hf Hf O Hf Hf Hf Hf O Hf Hf Hf O Hf O O O O Hf O Hf O O O O O O O O O O Hf O O Hf O Hf O O O O O Ho O Lu O Lu O O Lu O Ho O Lu O Lu O O Lu", "tags": "00100110100011011001000010011011101100100111100001101101110010010111010111121121111211222212122221221222112121112122112211122111221212221122211211111111111111111111", "positions_angstrom": [[9.808, 4.388, 6.11], [6.827, 3.411, 7.904], [3.949, 2.336, 16.058], [0.954, 9.727, 6.558], [6.502, 7.398, 5.562], [5.104, 6.603, 9.823], [2.966, 4.485, 9.304], [2.878, 5.903, 8.466], [8.335, 7.685, 9.914], [0.759, 0.532, 5.572], [5.803, 4.938, 6.114], [9.678, 7.114, 7.565], [3.815, 7.798, 12.225], [4.76, 0.589, 11.539], [9.866, 4.404, 7.725], [3.112, 8.212, 9.621], [10.055, 1.548, 12.178], [4.779, 7.23, 7.399], [6.358, 0.833, 6.546], [9.019, 0.739, 11.322], [8.28, 4.0, 5.716], [10.03, 7.358, 6.002], [0.396, 3.266, 5.617], [7.738, 0.859, 7.444], [6.231, 4.208, 10.325], [0.888, 8.255, 5.876], [6.811, 3.658, 6.307], [7.757, 8.73, 11.02], [2.417, 9.949, 11.403], [4.859, 0.7, 7.262], [10.448, 4.42, 9.267], [5.367, 7.702, 15.337], [3.875, 4.448, 14.675], [3.263, 0.778, 7.696], [5.788, 3.213, 9.089], [3.584, 4.81, 10.819], [3.914, 7.117, 8.742], [10.159, 9.804, 7.58], [6.187, 0.71, 10.813], [6.037, 6.415, 6.757], [4.265, 3.652, 8.723], [7.862, 1.721, 15.356], [5.963, 1.707, 9.574], [1.502, 3.788, 9.252], [5.122, 5.361, 10.858], [0.844, 1.93, 6.422], [7.196, 6.24, 7.915], [6.655, 10.052, 5.564], [10.175, 5.834, 5.436], [2.58, 2.14, 11.295], [0.304, 5.891, 9.932], [2.39, 1.992, 6.985], [1.241, 7.621, 11.612], [3.232, 0.77, 10.901], [7.415, 8.677, 5.959], [8.979, 9.613, 11.72], [9.409, 3.837, 10.383], [3.3, 0.758, 9.281], [9.21, 0.554, 8.091], [8.287, 7.394, 8.334], [6.948, 2.961, 14.878], [6.299, 2.237, 5.701], [8.869, 8.301, 5.314], [2.68, 8.358, 11.236], [10.222, 1.77, 7.622], [9.429, 6.244, 12.187], [5.899, 5.537, 12.261], [4.077, 2.806, 14.471], [7.6, 8.695, 7.601], [9.139, 0.627, 9.697], [2.43, 9.941, 7.226], [0.452, 6.184, 11.532], [8.149, 6.272, 17.341], [9.407, 0.145, 20.06], [4.655, 6.109, 17.429], [6.092, 9.098, 23.674], [7.062, 8.044, 16.507], [7.757, 9.283, 15.088], [2.593, 9.1, 23.676], [2.455, 7.271, 15.58], [7.2, 8.016, 12.335], [4.388, 9.972, 18.792], [7.689, 6.697, 14.889], [4.338, 6.695, 21.672], [9.195, 7.886, 19.817], [0.182, 0.998, 16.91], [4.336, 2.697, 23.248], [9.59, 6.659, 23.633], [0.84, 9.42, 21.863], [2.59, 3.846, 23.686], [6.066, 10.229, 20.002], [6.088, 1.404, 23.619], [6.189, 5.465, 20.039], [2.59, 0.035, 22.143], [0.832, 1.449, 21.663], [6.092, 0.035, 22.146], [4.336, 1.444, 21.662], [8.334, 9.675, 17.539], [9.591, 0.039, 22.149], [9.592, 9.102, 23.681], [9.862, 5.397, 19.864], [4.341, 9.418, 21.857], [7.84, 1.448, 21.667], [4.342, 7.951, 23.253], [9.002, 0.197, 15.951], [8.868, 5.201, 15.725], [0.838, 2.697, 23.253], [3.957, 7.922, 16.708], [6.085, 3.846, 23.676], [0.621, 7.378, 19.697], [7.958, 6.266, 19.386], [0.877, 4.576, 18.385], [7.843, 7.951, 23.253], [5.505, 9.274, 17.263], [6.088, 5.286, 22.152], [2.589, 5.286, 22.158], [4.315, 6.117, 19.483], [0.634, 3.53, 14.638], [0.841, 7.953, 23.258], [9.588, 1.407, 23.624], [2.256, 4.332, 16.823], [2.767, 0.316, 19.996], [2.861, 9.578, 17.077], [9.59, 5.289, 22.159], [7.843, 6.697, 21.671], [7.878, 9.479, 19.494], [9.942, 4.139, 17.16], [4.535, 1.443, 18.469], [7.841, 4.171, 21.866], [7.844, 9.42, 21.861], [3.772, 7.973, 18.975], [2.59, 6.658, 23.629], [6.851, 7.821, 18.832], [2.586, 1.404, 23.614], [0.839, 4.173, 21.871], [6.093, 6.656, 23.624], [3.584, 2.361, 19.794], [4.293, 4.026, 18.86], [4.336, 4.168, 21.861], [7.838, 2.7, 23.253], [9.588, 3.848, 23.685], [4.474, 4.154, 16.852], [2.412, 5.578, 19.991], [0.836, 6.7, 21.675], [2.733, 2.106, 13.934], [10.324, 9.41, 15.107], [1.248, 5.095, 12.462], [9.102, 7.995, 13.799], [0.896, 6.572, 17.916], [8.036, 4.583, 11.894], [5.619, 2.536, 13.981], [1.746, 5.395, 14.708], [10.302, 6.39, 15.085], [6.665, 9.72, 10.343], [1.148, 2.861, 12.564], [7.476, 1.307, 11.644], [0.723, 0.674, 19.107], [1.732, 2.742, 19.011], [5.5, 7.33, 13.312], [6.415, 3.867, 16.152], [1.012, 8.478, 16.626], [7.975, 3.988, 14.045], [0.85, 9.044, 18.731], [1.64, 2.335, 15.987]]}, "structure_after_r2SCAN": {"cell_angstrom": [10.5, 10.5, 29.0], "elements": "Si O O Si O O Si O O O O O O O O O O O Si Si O Si O O O O Si Si O O Si O O Si Si O Si O Si Si O O O O Si Si O O O O O O O Si Si O O O Si Si Si O O Si O O O Si O O O Si O O O O Hf O O O O Hf O O O O Hf O O O O O O Hf O Hf O O Hf O O O O Hf Hf Hf Hf Hf O Hf Hf Hf Hf O Hf Hf Hf O Hf O O O O Hf O Hf O O O O O O O O O O Hf O O Hf O Hf O O O O O Ho O Lu O Lu O O Lu O Ho O Lu O Lu O O Lu", "tags": "00100110100011011001000010011011101100100111100001101101110010010111010111121121111211222212122221221222112121112122112211122111221212221122211211111111111111111111", "positions_angstrom": [[9.808, 4.388, 6.11], [6.827, 3.411, 7.904], [3.52, 2.612, 15.932], [0.954, 9.727, 6.558], [6.502, 7.398, 5.562], [5.087, 6.602, 9.825], [2.964, 4.488, 9.295], [2.878, 5.903, 8.466], [8.276, 7.711, 9.899], [0.759, 0.532, 5.572], [5.803, 4.938, 6.114], [9.678, 7.114, 7.565], [3.653, 7.756, 12.154], [4.665, 0.689, 11.537], [9.866, 4.404, 7.725], [3.094, 8.239, 9.563], [9.922, 1.528, 12.207], [4.779, 7.23, 7.399], [6.358, 0.833, 6.546], [8.909, 0.736, 11.313], [8.28, 4.0, 5.716], [10.03, 7.358, 6.002], [0.396, 3.266, 5.617], [7.738, 0.859, 7.444], [6.23, 4.234, 10.297], [0.888, 8.255, 5.876], [6.811, 3.658, 6.307], [7.605, 8.754, 10.944], [2.358, 9.988, 11.363], [4.859, 0.7, 7.262], [10.44, 4.45, 9.256], [5.045, 7.899, 15.214], [3.556, 4.708, 14.53], [3.263, 0.778, 7.696], [5.782, 3.224, 9.079], [3.565, 4.786, 10.812], [3.914, 7.117, 8.742], [10.159, 9.804, 7.58], [6.083, 0.735, 10.794], [6.037, 6.415, 6.757], [4.265, 3.652, 8.723], [7.424, 1.892, 15.248], [5.928, 1.721, 9.545], [1.486, 3.836, 9.245], [5.088, 5.352, 10.844], [0.844, 1.93, 6.422], [7.196, 6.24, 7.915], [6.655, 10.052, 5.564], [10.175, 5.834, 5.436], [2.407, 2.172, 11.22], [0.176, 5.971, 9.815], [2.39, 1.992, 6.985], [1.084, 7.768, 11.434], [3.136, 0.828, 10.886], [7.415, 8.677, 5.959], [8.824, 9.611, 11.688], [9.51, 3.834, 10.462], [3.294, 0.785, 9.274], [9.21, 0.554, 8.091], [8.287, 7.394, 8.334], [6.559, 3.159, 14.778], [6.299, 2.237, 5.701], [8.869, 8.301, 5.314], [2.584, 8.401, 11.151], [10.222, 1.77, 7.622], [9.302, 6.364, 12.084], [5.841, 5.52, 12.248], [3.705, 3.054, 14.347], [7.6, 8.695, 7.601], [9.102, 0.637, 9.695], [2.43, 9.941, 7.226], [0.312, 6.334, 11.401], [7.768, 6.481, 17.158], [8.937, 0.433, 19.834], [4.227, 6.367, 17.237], [5.606, 9.386, 23.446], [6.713, 8.271, 16.343], [7.425, 9.442, 14.868], [2.108, 9.388, 23.448], [2.082, 7.566, 15.398], [7.001, 8.034, 12.218], [3.942, 10.296, 18.503], [7.333, 6.856, 14.697], [3.853, 6.983, 21.443], [8.738, 8.166, 19.618], [-0.215, 1.188, 16.7], [3.851, 2.985, 23.02], [9.104, 6.947, 23.404], [0.354, 9.707, 21.634], [2.104, 4.133, 23.457], [5.606, 10.483, 19.784], [5.602, 1.692, 23.39], [5.719, 5.758, 19.824], [2.105, 0.322, 21.914], [0.347, 1.737, 21.434], [5.606, 0.323, 21.917], [3.85, 1.732, 21.434], [7.96, 9.892, 17.324], [9.106, 0.327, 21.92], [9.106, 9.39, 23.452], [9.405, 5.667, 19.648], [3.856, 9.705, 21.628], [7.355, 1.736, 21.438], [3.856, 8.239, 23.024], [8.615, 0.384, 15.724], [8.536, 5.401, 15.572], [0.352, 2.985, 23.024], [3.597, 8.192, 16.503], [5.599, 4.134, 23.447], [0.164, 7.671, 19.477], [7.516, 6.526, 19.187], [0.478, 4.874, 18.189], [7.357, 8.239, 23.025], [5.14, 9.565, 17.051], [5.603, 5.573, 21.923], [2.103, 5.574, 21.93], [3.852, 6.414, 19.275], [0.229, 3.804, 14.393], [0.355, 8.241, 23.029], [9.103, 1.694, 23.395], [1.84, 4.646, 16.613], [2.302, 0.625, 19.759], [2.514, 9.897, 16.885], [9.105, 5.577, 21.931], [7.358, 6.985, 21.442], [7.422, 9.752, 19.269], [9.577, 4.31, 16.98], [4.159, 1.778, 18.309], [7.355, 4.459, 21.637], [7.359, 9.708, 21.632], [3.361, 8.266, 18.736], [2.105, 6.946, 23.4], [6.436, 8.072, 18.581], [2.1, 1.692, 23.385], [0.354, 4.46, 21.642], [5.608, 6.943, 23.395], [3.121, 2.642, 19.595], [3.785, 4.337, 18.702], [3.85, 4.456, 21.632], [7.353, 2.987, 23.024], [9.102, 4.136, 23.456], [4.084, 4.405, 16.711], [1.911, 5.904, 19.761], [0.351, 6.988, 21.446], [2.364, 2.373, 13.804], [9.973, 9.618, 14.888], [1.153, 5.279, 12.303], [8.832, 8.139, 13.676], [0.423, 6.875, 17.693], [7.966, 4.66, 11.866], [5.244, 2.752, 13.862], [1.432, 5.653, 14.534], [9.96, 6.601, 14.935], [6.539, 9.757, 10.26], [0.89, 3.037, 12.334], [7.373, 1.302, 11.633], [0.251, 0.966, 18.891], [1.28, 3.011, 18.759], [5.357, 7.314, 13.269], [6.026, 4.079, 16.032], [0.66, 8.802, 16.444], [7.666, 4.132, 13.982], [0.436, 9.348, 18.55], [1.18, 2.635, 15.813]]}, "notes_on_the_results": {"known_limit": "Where our DFT code holds a lanthanide's 4f shell in the core, it uses pslibrary's PAW files with an added f projector. That projector was set by agreement with VASP, so a repeat in VASP isn't wholly independent. "}, "run_times": ["melt and quench of 2 cells with the learned potential PET-MAD, 64 runs (164 atoms): 2,231 to 6,120 s each on 4 vCPUs (AMD EPYC, Intel Xeon).", "r²SCAN relaxation in our DFT code, 128 runs (164 atoms): 119 to 1,340 s each on 16 vCPUs (AMD EPYC, Intel Xeon).", "HSE06 single point in our DFT code, 4 runs (164 atoms): 562 to 1,025 s each on 16 vCPUs (AMD EPYC, Intel Xeon)."]}